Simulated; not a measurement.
{"material": "Rh(001) on CdF₂(111) (fluorite structure)", "family": "metal films on oxides and halides", "design": {"metal": "Rh(001)", "substrate": "CdF2(111)"}, "interface": "Rh(001) on CdF₂(111) (fluorite structure)", "metal_structure": "fcc", "model": "A clean film on a clean face, at 0 K. It is strained to a common cell with at least six of its atoms to a layer, and never to a smaller one or a multiple of that, even where the two lattices match, so it usually meets the face at many different sites. The work of adhesion is the work to part them, or twice the metal's surface energy if that is less. The contact angle follows from it by the Young–Dupré equation.", "method": "r²SCAN+rVV10 with PAW at 450 eV, in the DFT code. The learned potential PET-MAD searched for the face's reconstruction and the film's placing, and DFT relaxed the lowest that it found, with the ceramic's lower half held and the film's outer layers rigid. There is no dipole correction. Each material's crystal and surface energy, and an insulator's band edges, were calculated once beforehand, and aren't among this design's timed runs.", "check_against_measurements": {"summary": "The work of adhesion was compared with published wetting, mostly read at second hand (Harding 1970, Ogino 1973, Li 1992, Gladkikh 2015, and others). Nearly all is of liquid drops, whose works were divided by 0.78, the median ratio of the liquids' measured tensions to the calculated surface energies. On 46 pairs, changes were 0.73 J/m² off, against 0.84 for predicting none, but changes of substrate alone were no better than predicting none, and Fe, Co and Ni on silica came out about 1 J/m² too low. So the least change is supported only for a change of metal. A single contact angle, fitted to all pairs, does better, at 0.60. Pairs that reacted in the laboratory were left out, though some are allowed here, such as Ti on MgO. The angle was not scored, and the height and the barrier are unchecked. Three pairs that were found later, on Y₂O₃ and BaTiO₃, were missed by 0.4 to 0.6 J/m², and leave those figures nearly as they are. Only 16 of the listed crystals were compared, so the rest are unchecked, as are films of Sb, Bi and compounds.", "properties": {"work of adhesion": {"bar": "missed, with an error in a change of 0.73 J/m² where at most 0.45 was allowed, and 73% of signs right where 80% were needed", "least_change_taken_as_resolved": "0.8 J/m²"}}, "failed": {"a work of adhesion's change between two substrates": "an error in a change of 0.68 J/m², against a bar of 0.45 and 0.60 for predicting no change"}}, "known_limit": "The work to part is the strained film's, while the metal's surface energy is the unstrained one. The contact angle, the cap on the work of adhesion and any interface energy therefore mix the two, and may be biased where the strain changes the film's area by over 5%, as it does in this cell. The size of that bias wasn't calculated.", "warnings": ["A barrier below about 1 eV may be no barrier at all, since r²SCAN's Fermi level stops near its own conduction edge, which lies up to 0.8 eV below HSE06's."], "work_of_adhesion_J_per_m2": 0.93, "work_to_part_J_per_m2": 0.93, "work_to_part_before_sides_relax_J_per_m2": 1.0, "work_to_part_by_PET_MAD_J_per_m2": 0.58, "given_back_as_sides_relax_J_per_m2": {"film": 0.03, "ceramic": 0.04}, "contact_angle_degrees": 134, "metal_surface_energy_J_per_m2": 3.08, "ceramic_surface_energy_mean_of_both_faces_J_per_m2": 0.61, "first_layer_above_highest_ceramic_atom_angstrom": 2.07, "first_layer_to_nearest_ceramic_atom": {"Rh–F": {"least_angstrom": 2.2, "mean_angstrom": 2.6, "film_atoms": 15, "film_atoms_near_the_least": 7, "near_means_within_angstrom": 0.35}, "Rh–Cd": {"least_angstrom": 2.97, "mean_angstrom": 3.26, "film_atoms": 15, "film_atoms_near_the_least": 9, "near_means_within_angstrom": 0.35}}, "in_the_top_angstrom_of_a_cell_of_the_bare_face": "1 F and 1 Cd", "area_angstrom2": 99.7, "film_principal_strains": [-0.0189, -0.0559], "angle_as_laid_between_film_shortest_in_plane_bond_and_face_shortest_repeat_degrees": 0.0, "k_mesh": [4, 2, 1], "electron_barrier_with_HSE06_edges_eV": 0.77, "ceramic_HSE06_gap_on_its_mesh_eV": 5.28, "barrier_range_over_the_middle_atoms_eV": 0.38, "barrier_definition": "The bulk's HSE06 conduction edge, lined up on the electrostatic potential at the slab's middle atoms, less the slab's r²SCAN+rVV10 Fermi level. The range is the span of those atoms' line-ups. That span is between single sites of a thin, relaxed slab, and isn't the mean's error. In 173 test designs the innermost atoms alone moved the mean by at most about 0.25 eV.", "bulk_HSE06_and_r2SCAN_edges_seconds_on_16_CPUs": 9, "crystals": ["CdF₂ is indexed in Fm-3m, with a = 5.364 Å, as DFT relaxed it. It started from the Crystallography Open Database's entry 9009006, which PET-MAD relaxed first."], "structure_relaxed_by_PET_MAD": {"cell_angstrom": [[7.586, 0.0, 0.0], [0.0, 13.14, 0.0], [0.0, 0.0, 26.823]], "elements": ["F", "F", "F", "F", "F", "F", "F", "F", "Cd", "Cd", "Cd", "Cd", "Cd", "Cd", "Cd", "Cd", "F", "F", "F", "F", "F", "F", "F", "F", "F", "F", "F", "F", "F", "F", "F", "F", "Cd", "Cd", "Cd", "Cd", "Cd", "Cd", "Cd", "Cd", "F", "F", "F", "F", "F", "F", "F", "F", "F", "F", "F", "F", "F", "F", "F", "F", "Cd", "Cd", "Cd", "Cd", "Cd", "Cd", "Cd", "Cd", "F", "F", "F", "F", "F", "F", "F", "F", "Rh", "Rh", "Rh", "Rh", "Rh", "Rh", "Rh", "Rh", "Rh", "Rh", "Rh", "Rh", "Rh", "Rh", "Rh", "Rh", "Rh", "Rh", "Rh", "Rh", "Rh", "Rh", "Rh", "Rh", "Rh", "Rh", "Rh", "Rh", "Rh", "Rh", "Rh", "Rh", "Rh", "Rh", "Rh", "Rh", "Rh", "Rh", "Rh", "Rh", "Rh", "Rh", "Rh", "Rh", "Rh", "Rh", "Rh", "Rh", "Rh", "Rh", "Rh", "Rh", "Rh", "Rh", "Rh", "Rh", "Rh", "Rh", "Rh", "Rh"], "positions_angstrom": [[3.791, 8.758, 5.5], [5.688, 12.043, 5.5], [3.791, 2.188, 5.5], [5.688, 5.473, 5.5], [7.584, 8.758, 5.5], [1.894, 12.043, 5.5], [7.584, 2.188, 5.5], [1.894, 5.473, 5.5], [1.894, 7.662, 6.283], [3.791, 10.948, 6.283], [1.894, 1.092, 6.283], [3.791, 4.377, 6.283], [5.688, 7.662, 6.283], [7.584, 10.948, 6.283], [5.688, 1.092, 6.283], [7.584, 4.377, 6.283], [7.584, 6.568, 7.06], [1.894, 9.853, 7.06], [7.584, 13.138, 7.06], [1.894, 3.282, 7.06], [3.791, 6.568, 7.06], [5.688, 9.853, 7.06], [3.791, 13.138, 7.06], [5.688, 3.282, 7.06], [1.896, 7.664, 8.609], [3.792, 10.949, 8.609], [1.896, 1.094, 8.609], [3.792, 4.379, 8.609], [5.689, 7.664, 8.609], [7.586, 10.949, 8.609], [5.689, 1.094, 8.609], [7.586, 4.379, 8.609], [0.0, 6.57, 9.387], [1.897, 9.855, 9.387], [0.0, 0.0, 9.387], [1.897, 3.285, 9.387], [3.793, 6.57, 9.387], [5.69, 9.855, 9.387], [3.793, 0.0, 9.387], [5.69, 3.285, 9.387], [3.787, 8.743, 10.237], [5.678, 12.052, 10.252], [3.787, 2.165, 10.246], [5.676, 5.484, 10.211], [7.591, 8.775, 10.212], [1.91, 12.043, 10.26], [7.589, 2.195, 10.21], [1.913, 5.475, 10.224], [7.594, 6.567, 11.742], [1.93, 9.844, 11.814], [7.598, 13.15, 11.785], [1.9, 3.295, 11.779], [3.791, 6.578, 11.828], [5.654, 9.833, 11.786], [3.787, 13.126, 11.871], [5.676, 3.295, 11.754], [3.8, 8.739, 12.548], [5.702, 12.054, 12.545], [3.797, 2.179, 12.53], [5.694, 5.474, 12.474], [7.585, 8.775, 12.471], [1.881, 12.039, 12.568], [7.584, 2.214, 12.472], [1.882, 5.465, 12.5], [1.83, 7.634, 13.324], [3.818, 10.919, 13.404], [1.848, 1.176, 13.372], [3.799, 4.375, 13.298], [5.779, 7.615, 13.333], [7.552, 10.914, 13.263], [5.75, 1.166, 13.348], [7.548, 4.387, 13.315], [9.021, 17.759, 15.53], [8.988, 15.141, 15.496], [8.999, 12.48, 15.56], [9.005, 9.872, 15.555], [8.984, 20.354, 15.492], [6.458, 17.765, 15.504], [6.466, 15.133, 15.503], [6.465, 12.489, 15.561], [6.473, 9.874, 15.539], [6.472, 20.372, 15.497], [11.536, 17.789, 15.5], [11.516, 15.147, 15.574], [11.526, 12.532, 15.546], [11.535, 9.844, 15.501], [11.513, 20.394, 15.544], [10.255, 19.066, 17.465], [10.253, 16.447, 17.473], [10.254, 13.815, 17.475], [10.261, 11.191, 17.479], [10.257, 8.568, 17.46], [7.728, 19.101, 17.427], [7.729, 16.407, 17.412], [7.727, 13.817, 17.483], [7.729, 11.184, 17.471], [7.726, 8.556, 17.472], [5.202, 19.055, 17.451], [5.205, 16.454, 17.468], [5.198, 13.813, 17.468], [5.198, 11.194, 17.483], [5.196, 8.578, 17.441], [8.991, 17.759, 19.429], [8.991, 15.131, 19.429], [8.991, 12.503, 19.429], [8.991, 9.875, 19.429], [8.991, 20.387, 19.429], [6.462, 17.759, 19.429], [6.462, 15.131, 19.429], [6.462, 12.503, 19.429], [6.462, 9.875, 19.429], [6.462, 20.387, 19.429], [11.52, 17.759, 19.429], [11.52, 15.131, 19.429], [11.52, 12.503, 19.429], [11.52, 9.875, 19.429], [11.52, 20.387, 19.429], [10.256, 19.073, 21.323], [10.256, 16.445, 21.323], [10.256, 13.817, 21.323], [10.256, 11.189, 21.323], [10.256, 8.561, 21.323], [7.727, 19.073, 21.323], [7.727, 16.445, 21.323], [7.727, 13.817, 21.323], [7.727, 11.189, 21.323], [7.727, 8.561, 21.323], [5.198, 19.073, 21.323], [5.198, 16.445, 21.323], [5.198, 13.817, 21.323], [5.198, 11.189, 21.323], [5.198, 8.561, 21.323]]}, "structure_relaxed_by_DFT": {"cell_angstrom": [[7.586, 0.0, 0.0], [0.0, 13.14, 0.0], [0.0, 0.0, 26.823]], "elements": ["F", "F", "F", "F", "F", "F", "F", "F", "Cd", "Cd", "Cd", "Cd", "Cd", "Cd", "Cd", "Cd", "F", "F", "F", "F", "F", "F", "F", "F", "F", "F", "F", "F", "F", "F", "F", "F", "Cd", "Cd", "Cd", "Cd", "Cd", "Cd", "Cd", "Cd", "F", "F", "F", "F", "F", "F", "F", "F", "F", "F", "F", "F", "F", "F", "F", "F", "Cd", "Cd", "Cd", "Cd", "Cd", "Cd", "Cd", "Cd", "F", "F", "F", "F", "F", "F", "F", "F", "Rh", "Rh", "Rh", "Rh", "Rh", "Rh", "Rh", "Rh", "Rh", "Rh", "Rh", "Rh", "Rh", "Rh", "Rh", "Rh", "Rh", "Rh", "Rh", "Rh", "Rh", "Rh", "Rh", "Rh", "Rh", "Rh", "Rh", "Rh", "Rh", "Rh", "Rh", "Rh", "Rh", "Rh", "Rh", "Rh", "Rh", "Rh", "Rh", "Rh", "Rh", "Rh", "Rh", "Rh", "Rh", "Rh", "Rh", "Rh", "Rh", "Rh", "Rh", "Rh", "Rh", "Rh", "Rh", "Rh", "Rh", "Rh", "Rh", "Rh"], "positions_angstrom": [[3.791, 8.758, 5.5], [5.688, 12.043, 5.5], [3.791, 2.188, 5.5], [5.688, 5.473, 5.5], [7.584, 8.758, 5.5], [1.894, 12.043, 5.5], [7.584, 2.188, 5.5], [1.894, 5.473, 5.5], [1.894, 7.662, 6.283], [3.791, 10.948, 6.283], [1.894, 1.092, 6.283], [3.791, 4.377, 6.283], [5.688, 7.662, 6.283], [7.584, 10.948, 6.283], [5.688, 1.092, 6.283], [7.584, 4.377, 6.283], [7.584, 6.568, 7.06], [1.894, 9.853, 7.06], [7.584, 13.138, 7.06], [1.894, 3.282, 7.06], [3.791, 6.568, 7.06], [5.688, 9.853, 7.06], [3.791, 13.138, 7.06], [5.688, 3.282, 7.06], [1.896, 7.664, 8.609], [3.792, 10.949, 8.609], [1.896, 1.094, 8.609], [3.792, 4.379, 8.609], [5.689, 7.664, 8.609], [7.586, 10.949, 8.609], [5.689, 1.094, 8.609], [7.586, 4.379, 8.609], [0.0, 6.57, 9.387], [1.897, 9.855, 9.387], [0.0, 0.0, 9.387], [1.897, 3.285, 9.387], [3.793, 6.57, 9.387], [5.69, 9.855, 9.387], [3.793, 0.0, 9.387], [5.69, 3.285, 9.387], [3.789, 8.738, 10.17], [5.682, 12.051, 10.203], [3.787, 2.169, 10.196], [5.674, 5.485, 10.154], [7.591, 8.777, 10.159], [1.907, 12.043, 10.203], [7.589, 2.204, 10.144], [1.913, 5.479, 10.174], [7.593, 6.56, 11.669], [1.97, 9.84, 11.741], [7.605, 13.175, 11.706], [1.906, 3.313, 11.707], [3.788, 6.594, 11.759], [5.624, 9.82, 11.718], [3.783, 13.13, 11.793], [5.673, 3.307, 11.682], [3.803, 8.733, 12.58], [5.711, 12.072, 12.543], [3.8, 2.173, 12.536], [5.692, 5.479, 12.45], [7.586, 8.787, 12.436], [1.882, 12.044, 12.58], [7.586, 2.236, 12.435], [1.878, 5.466, 12.5], [1.801, 7.636, 13.242], [3.836, 10.964, 13.371], [1.836, 1.206, 13.281], [3.809, 4.4, 13.199], [5.808, 7.603, 13.259], [7.561, 10.907, 13.112], [5.765, 1.188, 13.256], [7.542, 4.392, 13.243], [9.024, 17.755, 15.47], [8.984, 15.127, 15.387], [8.992, 12.473, 15.477], [8.997, 9.866, 15.47], [8.98, 20.355, 15.389], [6.442, 17.765, 15.429], [6.459, 15.128, 15.406], [6.458, 12.483, 15.471], [6.461, 9.873, 15.458], [6.472, 20.38, 15.4], [11.526, 17.756, 15.384], [11.508, 15.141, 15.508], [11.518, 12.529, 15.444], [11.523, 9.825, 15.386], [11.506, 20.37, 15.487], [10.254, 19.06, 17.373], [10.252, 16.436, 17.383], [10.253, 13.8, 17.382], [10.256, 11.18, 17.386], [10.256, 8.563, 17.368], [7.726, 19.087, 17.339], [7.726, 16.403, 17.329], [7.724, 13.815, 17.384], [7.727, 11.176, 17.375], [7.723, 8.547, 17.376], [5.201, 19.051, 17.362], [5.202, 16.446, 17.377], [5.194, 13.799, 17.374], [5.196, 11.183, 17.388], [5.192, 8.57, 17.353], [8.99, 17.751, 19.343], [8.99, 15.123, 19.343], [8.99, 12.495, 19.343], [8.99, 9.867, 19.343], [8.99, 20.379, 19.343], [6.461, 17.751, 19.343], [6.461, 15.123, 19.343], [6.461, 12.495, 19.343], [6.461, 9.867, 19.343], [6.461, 20.379, 19.343], [11.519, 17.751, 19.343], [11.519, 15.123, 19.343], [11.519, 12.495, 19.343], [11.519, 9.867, 19.343], [11.519, 20.379, 19.343], [10.255, 19.065, 21.237], [10.255, 16.437, 21.237], [10.255, 13.809, 21.237], [10.255, 11.181, 21.237], [10.255, 8.553, 21.237], [7.726, 19.065, 21.237], [7.726, 16.437, 21.237], [7.726, 13.809, 21.237], [7.726, 11.181, 21.237], [7.726, 8.553, 21.237], [5.197, 19.065, 21.237], [5.197, 16.437, 21.237], [5.197, 13.809, 21.237], [5.197, 11.181, 21.237], [5.197, 8.553, 21.237]]}, "run_times": ["search of a film's placings with PET-MAD (132 atoms): 88 s on 16 vCPUs (AMD EPYC).", "r²SCAN+rVV10 relaxation of a slab, 5 runs (60 to 132 atoms): 31 to 397 s each on 16 vCPUs (AMD EPYC, Intel Xeon).", "r²SCAN+rVV10 levels of a slab (132 atoms): 113 s on 16 vCPUs (Intel Xeon)."]}